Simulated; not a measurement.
{"formula": "La2Zr2O7", "space_group": "Fd-3m", "property": "the elastic constants, and the bulk, shear and Young's moduli", "method": {"name": "small strains, starting from the crystal as relaxed in optB86b-vdW", "program": "VASP 6.6.1", "run_in": "optB86b-vdW", "as_run": ["VASP strained the relaxed crystal, in optB86b-vdW."], "in_general": "The cell is strained slightly along each independent direction, its atoms are relaxed, and the elastic constants are read from the stresses, in the ground state's own method and magnetic order. The moduli are Hill's means for a dense polycrystal at 0 K. They say how a perfect crystal gives at first, and nothing of when it yields or breaks. Our DFT code, VASP or ABINIT gives the forces and stresses, and our own scripts fit the constants to them. Outside our DFT code they also relax the atoms, and they correct VASP's stress for its cutoff."}, "notes": ["VASP strained the relaxed crystal, in optB86b-vdW."], "structure": {"origin_choice": 2, "cell": {"a": 10.797}, "sites": [["La", "16c", 0, 0, 0], ["Zr", "16d", 0.5, 0.5, 0.5], ["O", "8a", 0.125, 0.125, 0.125], ["O", "48f", 0.4176, 0.125, 0.125]], "relaxed_in": "optB86b-vdW", "starting_structure": "a measured one from the Crystallography Open Database"}, "values": {"bulk_modulus_in_GPa": 165, "shear_modulus_in_GPa": 86, "Young's_modulus_in_GPa": 219}, "notes_on_the_results": {"notes": ["Elastic constants in GPa (atoms relaxed under strains of about 1%): C₁₁ = 272, C₁₂ = 111, C₄₄ = 89.5.", "A polycrystal, by Hill's mean: bulk modulus 165 GPa, shear modulus 85.8 GPa, Young's modulus 219 GPa, Poisson's ratio 0.28."]}, "run_times": {"this_calculation": ["The learned potential PET-OMat, finite-difference Hessian to precondition DFT's relaxation, 2 runs (22 atoms): 14 s each on 4 vCPUs (AMD EPYC).", "VASP, optB86b-vdW relaxation in a fixed cell for the elastic constants, 2 runs (22 atoms, 4×4×4 k-mesh, 2 steps): 7.5 to 7.9 min each on 32 vCPUs (AMD EPYC).", "Together these used 8.3 vCPU-hours."]}}